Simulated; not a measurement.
{"formula": "Sr3LaSi8", "space_group": "P-4m2", "property": "plasma frequency and Fermi velocity", "method": {"name": "r²SCAN", "program": "The DFT code and BoltzTraP2 26.3.1", "known_error": "In our tests on 28 metals, its plasma frequencies missed the measured ones by 13% in the median and were mostly too high, most of all in the magnets Fe and FeSn, at 1.7 and 2.6 times the measured."}, "notes": ["BoltzTraP2 interpolated the bands from 1265 irreducible k-points. The sums over the Fermi surface are at 300 K, without spin–orbit coupling. The plasma frequency is Drude's, unscreened. All electrons are taken to have one mean free path λ, which isn't calculated. Correlations that make electrons heavier are left out."], "structure": {"cell": {"a": 4.447, "c": 13.705}, "sites": [["Sr", "1a", 0, 0, 0], ["Sr", "2g", 0, 0.5, 0.2492], ["La", "1c", 0.5, 0.5, 0.5], ["Si", "2e", 0, 0, 0.4163], ["Si", "2f", 0.5, 0.5, 0.0847], ["Si", "2g", 0, 0.5, 0.6635], ["Si", "2g", 0, 0.5, 0.8339]], "relaxed_in": "r²SCAN", "starting_structure": "a calculated one, made by putting other elements into a structure from the Materials Project or the Crystallography Open Database and relaxing it with the learned potential PET-OMat"}, "values": {"plasma_frequency_eV": 3.2, "rms_fermi_velocity_1e5_m_per_s": 5.64, "resistivity_times_mean_free_path_1e-16_ohm_m2": 30.0, "lowest_plasma_frequency_eV": 2.06, "highest_plasma_frequency_eV": 3.64, "resistivity_times_mean_free_path_along_best_axis_1e-16_ohm_m2": 24.2, "resistivity_times_mean_free_path_along_worst_axis_1e-16_ohm_m2": 57.6}, "ground_state": {"method": "r²SCAN", "program": "dft", "energy_above_hull_meV_per_atom": 3, "magnetic_order": "none"}, "notes_on_the_results": {"notes": ["The plasma frequency is 3.64 eV in the ab plane and 2.06 along c, with a root mean square of 3.20. On their own k-mesh, these sums have 0.28 states per eV and atom at the Fermi level.", "The resistivity times λ is 24.2 × 10⁻¹⁶ Ω m² in the ab plane and 57.6 along c, with a harmonic mean of 30.0."]}, "run_times": {"this_property": ["r²SCAN single point with band energies, 9 runs (12 atoms, 243 k-points): from 11 s (bands at 44 k-points) to 63 s (bands at 1,265 k-points) on 16 vCPUs (AMD EPYC), summing to 3.7 min.", "BoltzTraP2, band interpolation and Boltzmann transport, 5 runs (12 atoms): from 3 s (6 bands, 44 irreducible k-points) to 15 s (6 bands, 1,265 irreducible k-points) on 4 vCPUs (AMD EPYC), summing to 31 s.", "Together these used 62 vCPU-minutes."]}}